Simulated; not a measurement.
{"formula": "VCo3Zn2", "space_group": "Cmmm", "property": "electric field gradients and quadrupole couplings", "method": {"name": "r²SCAN", "program": "dft", "known_error": "In our tests on 74 crystals, none a known magnet or with a U, 83 quadrupole couplings lay typically 10% from the measured ones, but small ones can be far off, and in four salts with nearly degenerate d orbitals Fe's Mössbauer splittings were mostly 1.6 to 3 times too large."}, "notes": ["The gradients are for atoms at rest. Vzz is the tensor's principal value of largest size. A coupling is the size of eQVzz/h, for the isotope's tabulated quadrupole moment Q (Stone, IAEA, INDC(NDS)-0833, 2021). A site's number counts its element's sites in the structure's order.", "The gradients are those of the magnetic state, whose order, uneven filling of the orbitals or slight distortion can give a site a gradient or an asymmetry that the structure's symmetry forbids. Where it makes a site's atoms differ, the largest is given. An NQR line leaves out the hyperfine field of that order, which would split it.", "The remaining notes are on the crystal's structure and ground state.", "r²SCAN puts the magnetic metals Cr, Fe and Co too low in energy beside many of their compounds, so one that has been made can seem unstable, most of all where that element is among its competing phases.", "r²SCAN can give a metal moments that are too large, or that the real one lacks, and can choose the wrong order."], "caution": "Some of these results are doubtful; see the notes after them.", "structure": {"cell": {"a": 4.086, "b": 12.275, "c": 5.594}, "sites": [["V", "4i", 0, 0.1607, 0], ["Co", "4k", 0, 0, 0.2478], ["Co", "8n", 0, 0.3284, 0.2381], ["Zn", "2b", 0.5, 0, 0], ["Zn", "2c", 0.5, 0, 0.5], ["Zn", "4j", 0, 0.1668, 0.5]], "relaxed_in": "r²SCAN", "starting_structure": "a calculated one from the Alexandria database"}, "values": {"sites": {"V": {"Vzz_1e21_V_per_m2": 1.46, "asymmetry": 0.14, "Vzz_axis": "along c", "isotope": "51V", "quadrupole_coupling_size_MHz": 1.83, "highest_NQR_line_MHz": 0.392}, "Co1": {"Vzz_1e21_V_per_m2": 3.62, "asymmetry": 0.25, "isotope": "59Co", "quadrupole_coupling_size_MHz": 36.8, "highest_NQR_line_MHz": 7.83}, "Co2": {"Vzz_1e21_V_per_m2": -1.99, "asymmetry": 0.03, "isotope": "59Co", "quadrupole_coupling_size_MHz": 20.2, "highest_NQR_line_MHz": 4.33}, "Zn1": {"Vzz_1e21_V_per_m2": 2.84, "asymmetry": 0.37, "isotope": "67Zn", "quadrupole_coupling_size_MHz": 8.38, "highest_NQR_line_MHz": 2.45}, "Zn2": {"Vzz_1e21_V_per_m2": -1.73, "asymmetry": 0.47, "isotope": "67Zn", "quadrupole_coupling_size_MHz": 5.12, "highest_NQR_line_MHz": 1.47}, "Zn3": {"Vzz_1e21_V_per_m2": -1.51, "asymmetry": 0.9, "isotope": "67Zn", "quadrupole_coupling_size_MHz": 4.46, "highest_NQR_line_MHz": 1.2}}}, "ground_state": {"method": "r²SCAN", "program": "dft", "energy_above_hull_meV_per_atom": 34, "magnetic_order": "antiferromagnetic"}, "notes_on_the_results": {"notes": ["By Löwdin's projections, V's d orbitals hold 4.05 electrons, and dxy + dx²−y² − (dxz + dyz)/2 − dz² is +0.06, with z along the axis of Vzz. These counts move charge from anions to cations, so they compare only between sites with like neighbours, and to about 0.03 electron. A positive imbalance makes Vzz more positive, but uneven p orbitals, which aren't counted, often outweigh it.", "At Co1, Co2, Zn1, Zn2 and Zn3, a coarser mesh of k-points may change the gradient by up to a quarter, or by 0.04 × 10²¹ V/m² where it is small.", "Where the asymmetry is near 1, Vzz's sign and axis say little."]}, "run_times": {"this_property": ["r²SCAN single point with electric field gradients, 2 runs (12 atoms, spin-polarised): 1.7 min (576 k-points) and 2.8 min (1,344 k-points) on 16 vCPUs (AMD EPYC).", "r²SCAN single point (12 atoms, 576 k-points, spin-polarised): 1.8 min on 16 vCPUs (AMD EPYC).", "Together these used 1.7 vCPU-hours."]}}